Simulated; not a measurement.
{"formula": "KV2O4(IO3)3", "space_group": "Ima2", "property": "the band gap in LAK, TASK, mTASK or HLE17, semilocal stand-ins for a hybrid", "method": {"name": "a meta-GGA made for gaps, starting from the crystal as relaxed in r²SCAN", "program": "VASP 6.6.1", "settings": {"functional": "TASK"}, "run_in": "TASK", "in_general": "Each meta-GGA is self-consistent on the ground state's structure and magnetic order, without spin–orbit coupling. Against measured gaps, our mean signed errors for s–p semiconductors and for insulators over 4.5 eV were: TASK +0.1 and −0.5 eV, mTASK +0.4 and +0.5, LAK −0.2 and −2.4, HLE17 −0.3 and −1.7, and r²SCAN −0.6 and −2.5. All were low for oxides with empty d shells, and TASK averaged −0.7 in oxides and fluorides. VASP gives the levels, and our own scripts find the band edges. Any check in GPAW calls Libxc through a wrapper of our own for LAK and HLE17, and makes some of its PAW files afresh."}, "values": {"band_gap_in_TASK_in_eV": 2.08, "excess_of_the_least_direct_gap_over_the_band_gap_in_TASK_in_eV": 0}, "structure": {"cell": {"a": 13.806, "b": 10.267, "c": 8.093}, "sites": [["K", "4b", 0.25, 0.1064, 0.0047], ["V", "8c", 0.129, 0.017, 0.4594], ["I", "4b", 0.25, 0.7199, 0.2141], ["I", "8c", 0.0113, 0.2457, 0.2268], ["O", "4a", 0, 0, 0.5043], ["O", "4b", 0.25, 0.5191, 0.8795], ["O", "4b", 0.25, 0.6525, 0.4179], ["O", "8c", 0.0408, 0.1581, 0.9037], ["O", "8c", 0.1005, 0.11, 0.2551], ["O", "8c", 0.0973, 0.6597, 0.7982], ["O", "8c", 0.1496, 0.6175, 0.1309], ["O", "8c", 0.1531, 0.141, 0.5743]], "relaxed_in": "r²SCAN", "starting_structure": "a measured one from the Crystallography Open Database"}, "notes_on_the_results": {"notes": ["Band gap in TASK, by VASP, on the structure that r²SCAN gave: 2.08 eV, direct, at the zone-boundary point k = (1, 0, 0). Here k is in the reciprocal axes of the conventional cell.", "Band gap in r²SCAN itself, by our DFT code in the ground state: 1.85 eV, direct, at the zone-boundary point k = (1, 0, 0)."]}, "run_times": {"this_calculation": ["VASP, TASK ground state and band-edge search (38 atoms, 3×3×3 k-mesh): 35 min on 16 vCPUs (AMD EPYC)."]}}